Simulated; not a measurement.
{"formula": "CdAsCl", "space_group": "P2_1/m", "property": "electric field gradients and quadrupole couplings", "method": {"name": "r²SCAN+rVV10", "program": "dft", "known_error": "In our tests on 74 crystals, 83 quadrupole couplings of various elements lay typically 10% from the measured ones, and within 25% four times in five, though small ones can be far off."}, "notes": ["The gradients are for atoms at rest. Vzz is the tensor's principal value of largest size. A coupling is the size of eQVzz/h, for the isotope's tabulated quadrupole moment Q (Stone, IAEA, INDC(NDS)-0833, 2021)."], "caution": "The crystal's structure or ground state is in some doubt; see the notes after the results.", "values": {"sites": {"Cd": {"Vzz_1e21_V_per_m2": -14.5, "asymmetry": 0.18}, "As": {"Vzz_1e21_V_per_m2": -19.9, "asymmetry": 0.6, "isotope": "75As", "quadrupole_coupling_size_MHz": 149, "highest_NQR_line_MHz": 79.0}, "Cl": {"Vzz_1e21_V_per_m2": -6.71, "asymmetry": 0.08, "Vzz_axis": "at 83° to its shortest bond (to Cd)", "isotope": "35Cl", "quadrupole_coupling_size_MHz": 13.3, "highest_NQR_line_MHz": 6.64}}}, "structure": {"cell": {"a": 4.562, "b": 3.813, "c": 8.524, "beta": 95.67}, "sites": [["Cd", "2e", -0.0489, 0.25, 0.2627], ["As", "2e", 0.4538, 0.25, 0.0884], ["Cl", "2e", 0.7596, 0.25, 0.5961]], "relaxed_in": "r²SCAN+rVV10", "starting_structure": "a calculated one from the Alexandria database"}, "ground_state": {"method": "r²SCAN+rVV10", "program": "dft", "energy_above_hull_meV_per_atom": 77, "magnetic_order": "none"}, "notes_on_the_results": {"notes": ["By Löwdin's projections, Cl's p orbital along the axis of Vzz holds 1.94 electrons, and the two across it 1.86 each on average. These counts move charge from anions to cations, so they compare only between sites with like neighbours, and to about 0.03 electron. In our tests an imbalance of under 0.2 electron followed the gradient poorly.", "The remaining notes are on the crystal's structure and ground state.", "The crystal's relaxation moved far from the starting structure.", "In r²SCAN+rVV10, a gap as narrow as this crystal's is often half the real one, or less."]}, "run_times": {"this_property": ["r²SCAN+rVV10 single point with electric field gradients (6 atoms, 256 k-points): 18 s on 4 vCPUs (Intel Xeon).", "r²SCAN+rVV10 single point (6 atoms, 256 k-points): 28 s on 4 vCPUs (Intel Xeon).", "Together these used 3.1 vCPU-minutes."]}}